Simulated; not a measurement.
{"formula": "K2PtI2Br4", "space_group": "I4/mmm", "property": "band gap", "method": {"name": "HSE06, without phonons or spin–orbit coupling, but for the values that name the coupling", "program": "dft", "known_error": "In our tests on nine compounds of Pd, Pt or Ir without moments, none an oxide, fluoride or chloride, HSE06 missed the measured gap by 0.3 eV on average, either way."}, "notes": ["The change that spin–orbit coupling makes to the gap is from HSE06 made self-consistent with it.", "Coordinates of k are in the reciprocal axes of the conventional cell."], "structure": {"cell": {"a": 7.4, "c": 10.718}, "sites": [["K", "4d", 0, 0.5, 0.25], ["Pt", "2a", 0, 0, 0], ["I", "4e", 0, 0, 0.249], ["Br", "8h", 0.2373, 0.2373, 0]], "relaxed_in": "r²SCAN+rVV10", "starting_structure": "a calculated one from the Alexandria database"}, "values": {"band_gap_eV": 1.41, "gap_type": "indirect", "valence_top_at": "Γ", "conduction_bottom_at": "zone-boundary point k = (0, 0, 1)", "least_direct_gap_eV": 1.54, "least_direct_gap_at": "zone-boundary point k = (0.5, 0.5, 0)", "band_gap_with_spin_orbit_eV": 1.24, "least_direct_gap_with_spin_orbit_eV": 1.56}, "ground_state": {"method": "r²SCAN+rVV10", "program": "dft", "energy_above_hull_meV_per_atom": 21, "band_gap_eV": 0.77, "band_gap_with_spin_orbit_eV": 0.62, "magnetic_order": "none"}, "run_times": {"this_property": ["HSE06 single point with band energies (9 atoms, 75 k-points, bands at 6 k-points): 42 s on 16 vCPUs (Intel Xeon).", "HSE06 single point (9 atoms, 16 k-points): 11 s on 16 vCPUs (Intel Xeon).", "HSE06+SOC single point (9 atoms, 16 k-points): 45 s on 16 vCPUs (Intel Xeon).", "Together these used 26 vCPU-minutes."]}}